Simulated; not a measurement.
{"formula": "MnAuZn", "space_group": "I4mm", "property": "magnetic ground state among collinear orders", "method": {"name": "r²SCAN", "program": "dft", "known_error": "On metals of V to Ni other than oxides and halides in our tests, it told rightly whether a magnet has a net moment or is an antiferromagnet in 82 of 96, made strong magnets' net moments 14% too large on average, and gave moments to 13 of 22 that have no magnetic order. Its competing phases and elements may have used any of our builds. Put on one zero, their energies agreed within 0.13 meV per atom in nine of ten, but about one magnetic run in fifty ended in another state."}, "notes": ["The moments are spins alone, and a site's is that within a sphere whose radius is about 0.4 of its atom's shortest bond.", "The values with spin–orbit coupling rest on a further run, with no atom moved and the spins started along c. All the others leave it out.", "The polarisation is averaged over about 0.1 eV.", "Moments that are too large can reverse the polarisation's sign, as they do in iron.", "In our tests r²SCAN made most magnetic metals' net moments too large, a few by over half. A weak moment can be several times too large, and even a large one may not be real.", "r²SCAN's large moments on Mn made several metals' volumes over 5% too large in our tests."], "caution": "Some of these results are doubtful; see the notes after them.", "values": {"magnetic_order": "ferromagnetic", "kind_of_order_is_decided_in_this_method": true, "net_moment_μB_per_formula_unit": 4.39, "magnetisation_T": 1.09, "site_moments_μB": {"Mn": 4.18, "Au": 0.11}, "spin_polarisation_at_fermi_level_percent": 20, "with_spin_orbit": {"sizes_of_spin_moments_μB": {"Mn": 4.18}, "net_spin_moment_μB_per_formula_unit": 4.39}, "without_it_on_the_same_k_points": {"sizes_of_spin_moments_μB": {"Mn": 4.18}, "net_spin_moment_μB_per_formula_unit": 4.4}, "list_of_orders": [{"order": "parallel spins", "energy_meV_per_magnetic_atom": 0}, {"order": "spins opposed in none of the Mn–Mn pairs at 3.35 Å and half at 4.82 Å", "energy_meV_per_magnetic_atom": 48}, {"order": "spins opposed in half of the Mn–Mn pairs at 3.35 Å and 3/4 at 4.82 Å", "energy_meV_per_magnetic_atom": 65}, {"order": "spins opposed in all of the Mn–Mn pairs at 3.35 Å and half at 4.82 Å", "energy_meV_per_magnetic_atom": 67}]}, "structure": {"cell": {"a": 3.347, "c": 8.415}, "sites": [["Mn", "2a", 0, 0, 0], ["Au", "2a", 0, 0, 0.3312], ["Zn", "2a", 0, 0, 0.6667]], "relaxed_in": "r²SCAN", "starting_structure": "a calculated one from the Alexandria database"}, "ground_state": {"method": "r²SCAN", "program": "dft", "energy_above_hull_meV_per_atom": 35}, "notes_on_the_results": {"notes": ["By their coarse meshes of k-points, the list's energies can be several meV off.", "The crystal's relaxation began in space group Imm2 with 3 atoms in the primitive cell, and ended within 0.03 Å of the higher symmetry of space group I4mm.", "This is the lowest state found from 11 collinear starts. The list's distances and energies, per Mn, are from rougher runs with fewer k-points, on the structure relaxed from parallel spins. One opposed order ends in a cell of another shape, which differs from this one by a strain of up to 8%, and lies 48 meV per Mn above this state. That isn't a coupling of the spins. An order that turns over less often, as with two layers up and two down, or unevenly, as with one spin in four, lies closer to parallel spins, at +44 meV per Mn with the full k-points, but isn't counted as the best other state. The list leaves out further states, from +73 up."]}}